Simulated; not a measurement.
{"formula": "Rb3Li2HgF8", "space_group": "P-3m1", "property": "orbital make-up of the electronic states", "method": {"name": "r²SCAN, with Löwdin's projections of the states", "program": "our DFT code", "known_error": "In our tests on 61 crystals, our DFT code and VASP agreed within 0.05 eV on a centre and 1 point on a share nine times in ten, but another choice of orbitals often changes a share by 10 to 60% of itself, and typically moves a centre by 0.1 eV, or by 0.3 for an early metal's d and 0.7 for a metal's p."}, "notes": ["Our DFT code projects the states on free atoms' orbitals, made orthogonal by Löwdin's method, and our own script averages over energy, so counts and shares are approximate.", "A shell's centre is the mean energy of the middle 80% of its filled states, over all its element's atoms, and its marks are the means around their 10% and 90% points. Its count includes its share of the bonds, so a formally empty shell has one too.", "What a shell has below the lowest energy that is counted, as in the 2s bands of N, O and F, is left out, so its count can be short.", "Energies are from the Fermi level, and states are counted down to −12 eV, or −17 for Rb 4p and Hg 5d. A shell may have gaps between its marks, so its centre is a mean and needn't be a level. Weight in a distant band can pull a mark far out, and the centre too.", "Densities of states are of both spins, and are converged to about 5%, except beside narrow peaks and in dips. Those at the Fermi level are averaged over about 0.1 eV, so beside a steep edge they take in its tail.", "The empty d shell of Rb isn't projected on, though those of Ca, Sr and Ba are. So the other atoms' figures take in part of that weight, and can read up to about a fifth higher than they would beside one of those three.", "The rest of the states lies in shells that aren't named, such as most elements' outer s, or in no orbital, as between the atoms. Most metals' empty p shells aren't projected on, so their neighbours' counts and shares take in part of that weight.", "These states are calculated without spin–orbit coupling, which would split Hg 5d and Rb 4p.", "The remaining notes are on the crystal's structure and ground state.", "Without a U, r²SCAN can turn an insulating oxide or halide with moments into a metal.", "r²SCAN can give a metal moments that are too large, or that the real one lacks, and can choose the wrong order."], "caution": "The crystal's structure or ground state is in some doubt; see the notes after the results.", "structure": {"cell": {"a": 5.95, "c": 7.766}, "sites": [["Rb", "1a", 0, 0, 0], ["Rb", "2d", "1/3", "2/3", 0.3368], ["Li", "2d", "1/3", "2/3", 0.7764], ["Hg", "1b", 0, 0, 0.5], ["F", "2d", "1/3", "2/3", 1], ["F", "6i", 0.1699, 0.8301, 0.6719]], "relaxed_in": "r²SCAN", "starting_structure": "a calculated one from the Alexandria database"}, "values": {"filled_shells": {"Rb 4p": {"electrons_per_atom": 6.0, "centre_eV": -7.72, "lower_mark_eV": -7.9, "upper_mark_eV": -7.5}, "Hg 5d": {"electrons_per_atom": 9.7, "centre_eV": -4.67, "lower_mark_eV": -5.8, "upper_mark_eV": -1.0}, "F 2p": {"electrons_per_atom": 5.7, "centre_eV": -1.74, "lower_mark_eV": -3.9, "upper_mark_eV": -0.5}}, "states_at_the_fermi_level_per_eV_per_atom": 0.6, "mean_states_per_eV_per_atom_in_ranges_from_the_fermi_level": {"−1.5 to 0 eV": 0.79, "−0.3 to 0 eV": 0.65, "0 to 0.3 eV": 0.23, "0 to 1.5 eV": 0.047}, "shares_at_the_fermi_level_percent": {"F 2p": 79, "Hg 5d": 20, "the rest": 1}, "states_at_the_fermi_level_per_eV_per_atom_of_its_element": {"Hg 5d": 1.69, "F 2p": 0.83}}, "ground_state": {"method": "r²SCAN", "program": "our DFT code", "energy_above_hull_meV_per_atom": 64, "magnetic_order": "ferromagnetic"}, "notes_on_the_results": {"notes": ["Within 1.5 eV of the Fermi level the density of states, per eV and atom and averaged over about 0.1 eV, is highest (1.89) at the lower end of that range. Within 1.5 eV of the Fermi level it is lowest (0.000) at the upper end of that range.", "The remaining notes are on the crystal's structure and ground state.", "The Hg ions lie on a symmetry axis and, by a rough count from the net moment, may have their d level partly filled. Uniform strains that split it led to no clearly lower state, but no run started from a Jahn–Teller distortion that alternates from ion to ion. So r²SCAN could have missed a gap that needs such a distortion, or an order of the orbitals or charges.", "The ground state's Fermi level lies less than 0.1 eV below a gap of about 4.4 eV, with 1 hole between them for every 14 atoms."]}, "run_times": {"this_property": ["Our DFT code, r²SCAN single point with density of states (14 atoms, 245 k-points, 1,521-point k-mesh for the density of states, spin-polarised): 51 s on 16 vCPUs (Intel Xeon)."]}}